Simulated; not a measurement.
{"formula": "TiAuGa", "space_group": "F-43m", "property": "effective masses", "method": {"name": "r²SCAN without spin–orbit coupling or phonons, as the bare bands' conductivity masses, averaged over each edge's carriers at 300 K", "program": "The DFT code and BoltzTraP2 26.3.1", "known_error": "In our tests against HSE06 with spin–orbit coupling, r²SCAN's mean masses were 8% off for the electrons of 12 semiconductors and 13% off for the holes of nine, which were mostly too light."}, "notes": ["The distance to the next band is the least at one k-point, among the states within 0.1 eV of the edge.", "Spin–orbit coupling on its heavy atoms can change the masses markedly.", "Spin–orbit coupling splits a degenerate valence top, and in our tests on nine cubic crystals made the holes' density-of-states mass 1.8 times lighter.", "The remaining notes are on the crystal's structure and ground state.", "In an intermetallic compound, boride, carbide or silicide of a transition metal, the gap in r²SCAN can be too wide as well as too narrow.", "With spin–orbit coupling a gap in r²SCAN is usually too narrow, so it needn't be nearer the real one than the gap without."], "caution": "The crystal's structure or ground state is in some doubt; see the notes after the results.", "structure": {"cell": {"a": 6.049}, "sites": [["Ti", "4a", 0, 0, 0], ["Au", "4c", 0.25, 0.25, 0.25], ["Ga", "4b", 0.5, 0.5, 0.5]], "relaxed_in": "r²SCAN", "starting_structure": "a calculated one from the Alexandria database"}, "values": {"electron_mass_mₑ": 0.91, "electron_density_of_states_mass_mₑ": 2.0, "effective_density_of_conduction_states_at_300_K_per_cm3": 7e+19, "conduction_bottom_at": "X", "distance_to_the_next_conduction_band_eV": 0.27, "hole_mass_mₑ": 1.7, "hole_density_of_states_mass_mₑ": 7.0, "effective_density_of_valence_states_at_300_K_per_cm3": 4.6e+20, "valence_top_at": "Γ", "distance_to_the_next_valence_band_eV": 0.0}, "ground_state": {"method": "r²SCAN", "program": "dft", "energy_above_hull_meV_per_atom": 17, "magnetic_order": "none"}, "notes_on_the_results": {"notes": ["Three bands meet at the valence top, to within 5 meV.", "The remaining notes are on the crystal's structure and ground state.", "The crystal lies 17 meV per atom above another structure of this formula, one from our own calculations in space group P6_3mc."]}, "run_times": {"this_property": ["r²SCAN single point with band energies, 7 runs (3 atoms, 432 k-points): from 4 s (bands at 1 k-point) to 11 s (bands at 320 k-points) on 4 vCPUs (AMD EPYC), summing to 55 s.", "BoltzTraP2, band interpolation and Boltzmann transport (3 atoms, 5 bands, 662 irreducible k-points): 44 s on 4 vCPUs (Intel Xeon).", "Together these used 6.6 vCPU-minutes."]}}